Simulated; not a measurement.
{"material": "amorphous In₈₂W₁₂Ga₆ oxide", "family": "amorphous oxide semiconductors", "design": {"base": "In", "second": "Ga", "second_percent": 6, "third": "W", "third_percent": 12, "fourth": null, "fourth_percent": 0}, "nominal_atomic_percent": {"Ga": 2.24, "In": 30.6, "O": 62.69, "W": 4.48}, "method": "One cell of this glass, which learned potentials quenched from the melt and DFT then relaxed. One cell's values scatter about the glass's. Springs kept the hot anions from pairing. So fast a quench leaves more disorder than a real glass has, and the composition may really crystallise or unmix. VASP then calculated the cells in r²SCAN+rVV10 at one k-point, without spin. A cell counts as relaxed if no force is over 0.15 eV/Å. A learned potential proposes how the ions follow a strain or a field, and directions in which it slides are pinned. That can leave one cell's modulus a fifth too high. The moduli are Voigt's averages, an upper bound. Neighbours are counted within 1.32 times the cation's usual distance to its three nearest anions, and their means are over the cations. The mean bond length averages each kind of bond's median. The formation energy is from the elements' crystals and molecules, whose runs had their own cutoff and k-meshes, with no correction. The electrons' responses are plain r²SCAN's. The spectrum is of independent electrons on a finer mesh, with the empty bands raised by HSE06's shift. Tauc's line is fitted where α is 30,000 to 200,000 per cm, and no gap is given where it ends well below the cells' lowest transitions. The index is at 633 nm, from ε∞ in a finite field, with that spectrum's dispersion.", "check_against_measurements": {"summary": "Against measurements on dense films and bulk glasses of oxides and oxynitrides, this method's mean error, and its root-mean-square error in a change, were: density 1% low and 5% (45 cases); Young's modulus 18% low and 21% (29 cases); index 1% high and 3% (34 cases); dielectric constant κ 3% low and 37% (76 cases); Tauc gap 13% low and 23% (31 cases, and 1 with no value). Over amorphous materials of all sorts, they were 1% high and 2% for 50 bond lengths, and 1% high and 13% for 53 coordination numbers. No formation energy or thermal conductivity was compared.", "properties": {"density": {"bar": "met", "least_change_taken_as_resolved": "12%"}, "Young's modulus": {"bar": "missed, with an error in a change of 21% (23% among films), against a bar of 11% and 64% for predicting no change", "least_change_taken_as_resolved": "26%"}, "refractive index": {"bar": "missed, with an error in a change of 4.1% among films, against a bar of 3.5% and 19% for predicting no change", "least_change_taken_as_resolved": "7%"}, "dielectric constant κ": {"bar": "missed, with an error in a change of 37% (45% among films), against a bar of 15% and 90% for predicting no change", "least_change_taken_as_resolved": "57%"}, "mean bond length": {"bar": "missed, with an error in a change of 2.7% among films, against a bar of 2% and 22% for predicting no change", "least_change_taken_as_resolved": "4%"}, "mean coordination number": {"bar": "missed, with an error in a change of 13% (15% among films), against a bar of 10% and 69% for predicting no change", "least_change_taken_as_resolved": "17%"}}}, "atoms_in_the_cell": {"Ga": 2, "In": 30, "O": 60, "W": 4}, "density_g_per_cm3": 6.999, "youngs_modulus_gpa": 99.79, "mean_coordination": 5.583, "mean_bond_length_angstrom": 2.116, "formation_energy_ev_per_atom": -1.878, "bulk_modulus_gpa": 105.858, "shear_modulus_gpa": 37.155, "failures": [], "structure_from_the_learned_potential": {"cubic_cell_side_angstrom": 10.851, "positions_angstrom": {"Ga": [[1.21, 1.157, 10.413], [3.577, 9.557, 10.284]], "In": [[2.316, 3.592, 8.016], [0.066, 4.997, 6.162], [6.297, 1.575, 2.742], [5.863, 5.118, 2.156], [8.543, 1.797, 0.141], [9.064, 10.383, 8.571], [6.312, 10.281, 0.168], [3.778, 3.049, 0.334], [1.17, 4.555, 2.75], [6.028, 2.007, 8.463], [9.426, 5.893, 2.732], [7.703, 8.915, 3.115], [10.301, 9.506, 0.589], [0.159, 4.339, 10.497], [8.057, 5.553, 7.715], [9.854, 2.635, 7.97], [5.708, 6.513, 5.115], [4.306, 8.369, 2.73], [3.976, 10.743, 5.746], [2.541, 0.095, 2.423], [0.441, 0.989, 5.666], [0.358, 8.446, 3.452], [9.972, 1.016, 2.816], [8.825, 8.383, 6.076], [7.423, 0.713, 5.849], [5.768, 8.328, 7.89], [0.193, 6.974, 8.741], [1.16, 9.952, 7.981], [5.036, 5.144, 8.801], [8.47, 3.466, 4.536]], "O": [[2.159, 0.33, 6.615], [2.14, 10.507, 9.748], [3.506, 9.861, 3.887], [7.416, 9.681, 5.037], [10.263, 10.034, 6.611], [2.576, 3.628, 3.956], [6.126, 7.35, 3.107], [3.005, 5.3, 9.226], [4.151, 9.838, 1.154], [8.104, 1.337, 7.774], [6.58, 6.696, 9.135], [6.436, 1.548, 10.536], [0.583, 6.516, 2.85], [1.06, 6.399, 10.671], [4.077, 8.865, 6.671], [0.393, 4.855, 8.382], [2.101, 5.689, 6.282], [9.555, 9.831, 2.596], [9.927, 6.757, 6.907], [5.12, 4.739, 4.206], [10.771, 0.839, 8.777], [9.23, 7.671, 4.054], [8.289, 2.102, 2.207], [10.296, 4.28, 1.557], [8.438, 10.486, 10.611], [1.24, 9.351, 1.787], [9.071, 6.313, 9.475], [0.734, 2.879, 6.672], [7.716, 9.072, 7.799], [9.135, 7.495, 1.001], [10.408, 4.395, 4.233], [7.654, 5.029, 3.399], [4.265, 1.451, 4.125], [10.591, 0.921, 0.724], [2.282, 4.454, 0.985], [4.205, 2.945, 9.1], [6.659, 8.17, 0.436], [3.347, 6.783, 1.781], [9.311, 1.484, 4.887], [3.855, 3.26, 6.325], [3.394, 7.731, 10.142], [5.15, 9.795, 9.335], [7.216, 6.908, 6.341], [6.527, 10.455, 2.27], [6.628, 2.384, 4.675], [7.391, 5.358, 0.7], [5.047, 3.116, 2.12], [4.572, 6.487, 7.105], [5.55, 0.727, 6.835], [3.805, 7.186, 4.599], [1.489, 2.845, 9.784], [8.977, 4.035, 6.572], [10.554, 8.941, 9.411], [0.993, 0.922, 3.667], [1.869, 7.946, 7.806], [9.259, 3.297, 9.823], [1.531, 8.243, 5.219], [6.606, 4.048, 8.105], [2.572, 1.474, 0.935], [4.701, 5.178, 0.243]], "W": [[7.773, 6.864, 10.731], [2.792, 7.387, 6.191], [4.159, 3.212, 4.596], [2.898, 6.197, 0.111]]}}, "structure_relaxed_by_dft": {"cubic_cell_side_angstrom": 10.779, "positions_angstrom": {"Ga": [[1.188, 1.19, 10.324], [3.514, 9.501, 10.259]], "In": [[2.275, 3.564, 7.896], [0.062, 4.994, 6.095], [6.225, 1.577, 2.707], [5.656, 5.216, 2.134], [8.397, 1.851, 0.135], [9.006, 10.339, 8.531], [6.229, 10.233, 0.179], [3.904, 2.929, 0.291], [1.179, 4.473, 2.741], [5.936, 1.962, 8.355], [9.383, 5.877, 2.719], [7.712, 8.872, 3.083], [10.238, 9.483, 0.615], [0.065, 4.327, 10.405], [8.037, 5.503, 7.708], [9.77, 2.633, 7.895], [5.754, 6.481, 5.049], [4.226, 8.274, 2.684], [3.939, 10.636, 5.654], [2.549, 0.163, 2.435], [0.428, 1.001, 5.6], [0.439, 8.392, 3.441], [9.898, 1.115, 2.773], [8.794, 8.334, 6.043], [7.37, 0.711, 5.79], [5.751, 8.28, 7.835], [0.226, 6.938, 8.724], [1.165, 9.877, 7.898], [5.011, 5.065, 8.667], [8.339, 3.498, 4.489]], "O": [[2.148, 0.335, 6.542], [2.114, 10.463, 9.664], [3.317, 9.682, 3.874], [7.378, 9.605, 5.011], [10.204, 9.99, 6.536], [2.599, 3.549, 3.911], [6.114, 7.42, 3.138], [2.947, 5.315, 9.129], [4.153, 9.836, 1.183], [8.013, 1.334, 7.731], [6.555, 6.631, 9.096], [6.229, 1.608, 10.506], [0.667, 6.465, 2.792], [1.064, 6.291, 10.645], [4.071, 8.781, 6.614], [0.339, 4.821, 8.303], [2.139, 5.546, 6.329], [9.541, 9.839, 2.617], [9.887, 6.738, 6.893], [5.076, 4.721, 4.226], [10.696, 0.86, 8.694], [9.244, 7.632, 4.042], [8.19, 2.184, 2.198], [10.219, 4.211, 1.559], [8.328, 10.485, 10.547], [1.282, 9.302, 1.754], [9.047, 6.255, 9.492], [0.71, 2.868, 6.582], [7.69, 9.002, 7.789], [9.052, 7.497, 1.061], [10.323, 4.378, 4.185], [7.553, 5.106, 3.424], [4.225, 1.338, 3.979], [10.489, 0.972, 0.701], [2.35, 4.384, 1.013], [4.114, 2.894, 8.94], [6.572, 8.128, 0.443], [3.79, 6.434, 1.807], [9.203, 1.522, 4.846], [3.866, 3.128, 6.251], [3.323, 7.68, 10.311], [5.079, 9.712, 9.275], [7.193, 6.872, 6.348], [6.554, 10.416, 2.252], [6.481, 2.406, 4.66], [7.299, 5.337, 0.764], [4.986, 3.147, 2.167], [4.568, 6.424, 7.069], [5.506, 0.648, 6.767], [3.776, 7.089, 4.584], [1.422, 2.878, 9.685], [8.906, 4.027, 6.501], [10.479, 8.901, 9.373], [0.992, 1.033, 3.612], [1.922, 7.882, 7.823], [9.091, 3.325, 9.715], [1.48, 8.082, 5.257], [6.573, 3.97, 7.982], [2.575, 1.481, 0.894], [4.721, 4.978, 0.049]], "W": [[7.698, 6.824, 10.692], [2.812, 7.275, 6.185], [4.204, 3.132, 4.524], [2.918, 6.01, 0.094]]}}, "run_times": ["melt and quench on the learned potential PET-MAD-S 1.6 (with VASP's single points, to correct its pressure), 6 runs (96 to 101 atoms): 2,295 to 5,043 s each on 16 vCPUs (AMD EPYC, Intel Xeon).", "r²SCAN+rVV10 relaxation in VASP, 6 runs (96 to 101 atoms): 2,691 to 8,517 s each on 16 vCPUs (AMD EPYC, Intel Xeon).", "r²SCAN response to a field in VASP, 4 runs (96 to 101 atoms): 1,924 to 3,454 s each on 16 vCPUs (AMD EPYC).", "r²SCAN+rVV10 force constants in VASP, 4 runs (96 to 101 atoms): 1,390 to 1,720 s each on 16 vCPUs (AMD EPYC, Intel Xeon).", "r²SCAN+rVV10 elastic constants in VASP, 6 runs (96 to 101 atoms): 2,393 to 3,536 s each on 16 vCPUs (AMD EPYC, Intel Xeon).", "HSE06 levels in VASP, 4 runs (96 to 101 atoms): 210 to 397 s each on 16 vCPUs (AMD EPYC, Intel Xeon).", "r²SCAN optical spectrum in VASP, 4 runs (96 to 101 atoms): 1,395 to 2,332 s each on 16 vCPUs (AMD EPYC, Intel Xeon)."]}